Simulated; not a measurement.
{"formula": "FeCO3", "space_group": "R-3c", "property": "the elastic constants, and the bulk, shear and Young's moduli", "method": {"name": "small strains, starting from the crystal as relaxed in r²SCAN", "program": "our DFT code", "run_in": "r²SCAN", "as_run": ["Our DFT code strained the relaxed crystal, in r²SCAN."], "by_quantity": ["bulk modulus: r²SCAN, Hill's mean"], "in_general": "The cell is strained slightly along each independent direction, its atoms are relaxed, and the elastic constants are read from the stresses, in the ground state's own method and magnetic order. The moduli are Hill's means for a dense polycrystal at 0 K. They say how a perfect crystal gives at first, and nothing of when it yields or breaks. Our DFT code, VASP or ABINIT gives the forces and stresses, and our own scripts fit the constants to them. Outside our DFT code they also relax the atoms, and they correct VASP's stress for its cutoff."}, "notes": ["Our DFT code strained the relaxed crystal, in r²SCAN."], "values": {"bulk_modulus_in_GPa": 125, "shear_modulus_in_GPa": 47, "Young's_modulus_in_GPa": 124}, "structure": {"cell": {"a": 4.679, "c": 15.269}, "sites": [["Fe", "6b", 0, 0, 0], ["C", "6a", 0, 0, 0.25], ["O", "18e", 0.2749, 0, 0.25]], "relaxed_in": "r²SCAN", "starting_structure": "a measured one from the Crystallography Open Database"}, "notes_on_the_results": {"notes": ["Elastic constants in GPa (atoms relaxed under strains of about 1%, x along a and y in the plane of a and b, averaged over magnetic domains): C₁₁ = 227, C₁₂ = 119, C₁₃ = 82.2, C₃₃ = 146, C₄₄ = 40.7, C₁₄ = 9.7.", "A polycrystal, by Hill's mean: bulk modulus 125 GPa, shear modulus 46.6 GPa, Young's modulus 124 GPa, Poisson's ratio 0.33."]}, "run_times": {"this_calculation": ["Our DFT code, r²SCAN relaxation in a fixed cell for the elastic constants, 9 runs (20 atoms, 96 k-points, spin-polarised): from 54 s (3 steps) to 16 min (8 steps) on 16 vCPUs, summing to 37 min.", "Our DFT code, r²SCAN relaxation in a fixed cell for the elastic constants, with its SCF unconverged, 2 runs (20 atoms, 96 k-points, spin-polarised): 44 to 47 s each on 16 vCPUs (AMD EPYC).", "Together these used 10 vCPU-hours."]}}